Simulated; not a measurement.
{"formula": "AcPdGa", "space_group": "P-6m2", "property": "Bader charges", "method": {"name": "r²SCAN, with Bader's analysis of the density", "program": "our DFT code", "known_error": "In our tests on over 100 crystals, our DFT code's and VASP's mean charges of an element differed by 0.01 e in the median, and by about 0.3 e at most, in perchlorates, where our DFT code's match a calculation with all the electrons."}, "notes": ["A Bader charge is not an oxidation state: in a salt it's usually smaller, and in an alloy it also counts how the atoms share the space.", "Our own script averages the atoms' charges, and gives any maximum of the density on a bond between two like atoms of a non-metal or metalloid to those atoms.", "Electrons between the atoms, as in an electride, count as an atom's unless the density has a maximum there.", "The values leave out spin–orbit coupling."], "structure": {"cell": {"a": 4.512, "c": 4.254}, "sites": [["Ac", "1a", 0, 0, 0], ["Pd", "1d", "1/3", "2/3", 0.5], ["Ga", "1f", "2/3", "1/3", 0.5]], "relaxed_in": "r²SCAN", "starting_structure": "a calculated one from the Alexandria database"}, "values": {"mean_charges_e": {"Ac": 1.65, "Pd": -1.18, "Ga": -0.47}, "mean_basin_volumes_Å3": {"Ac": 26.3, "Pd": 26.3, "Ga": 22.4}}, "ground_state": {"method": "r²SCAN", "program": "our DFT code", "energy_above_hull_meV_per_atom": 0, "magnetic_order": "none"}, "run_times": {"this_property": ["Our DFT code, r²SCAN single point with Bader charges (3 atoms, 3,600 k-points): 69 s on 4 vCPUs (Intel Xeon)."]}}